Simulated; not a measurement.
{"step": "cyclo[C(CH2CH3)CH2CH2CHCHCH]* → cyclo[C(CH2CH3)CH2CHCHCHCH]* + H*", "face": "Ru(10-15)", "about": "Part of a network of reactions for the thermal atomic layer deposition of Ru on itself. The slab was cut from the crystal at rev-vdW-DF2's lattice (a = 2.711, c = 4.276 Å), and is 7.2 Å thick, with its lowest 50% of atoms held. It has narrow (0001) terraces, between steps of both close-packed sorts. In rev-vdW-DF2's tests of this slab with Cl, CO and an adatom, a finer k-mesh than the energies' moved an energy of adsorption by up to 0.01 eV (0.6%), a wider cell (where the site was the same) by 0.01 eV (0.6%), and more held layers by 0.13 eV (7.0%), where the percentages are of those energies' mean size.", "method": "Plane-wave PAW DFT in our DFT code. rev-vdW-DF2 made the structures and vibrations, from starts that learned potentials proposed, and r²SCAN+rVV10, optB88-vdW and RPBE are single points on those structures. optB88-vdW is close kin to rev-vdW-DF2, so their agreement shows little, and RPBE has no dispersion, so it binds large fragments too weakly. A star marks what is adsorbed. Each fragment is alone in its cell on a clean face, where a film that grows is crowded and rough. Energies are electronic, with no zero-point energy unless they say so. The slab is Ru80, with its lowest 40 atoms held, in a cell of 1.35 nm² by 25 Å, with a dipole correction. Its k-mesh is 2×2 shifted for structures and 3×3 for energies, which are extrapolated from a Gaussian smearing of 0.2 eV. Each energy had a search for lower electronic states. rev-vdW-DF2's also tested for a magnet, and the other methods have spin only where it found one. Wavenumbers are with the slab held still, so by the reduced mass the stretch of a bond to one of its atoms is too low, by up to about half where that atom is much the lighter. Reactants and products are each at their lowest found, and apart, from runs that aren't among those timed here. Free molecules and solids were relaxed in rev-vdW-DF2 too, in cells and meshes of their own, and each method has one cutoff for them and the slab. Atoms count as bonded within 1.22 times the sum of their covalent radii plus 0.1 Å, and hollows of different stacking aren't told apart.", "search": "The learned potential PET-MAD began 18 scans and 40 guesses with the bonds half made, and refined the lowest, which it also tried at 24 other places. Another learned potential climbed from 32 copies of the lowest tops. DFT tried 4 of the lowest paths, and a lower one may exist. Moves between sites and conformers are taken to be faster than the step. One calculator jumped between all these structures, which is the likely cause of any warning on its trajectory's energy.", "known_errors": ["Against 15 barriers of small molecules on Ru, Rh, Ir and NiAl, derived from measurements (three are those of functionals that match molecular beams, one of them RPBE), the mean absolute error was 0.41 eV (46% of the mean size) in rev-vdW-DF2, 0.50 (55%) in r²SCAN+rVV10, 0.35 (39%) in optB88-vdW and 0.16 (18%) in RPBE. On average rev-vdW-DF2 put the 7 from the gas 0.56 eV (77%) too low, the 5 splittings on the surface 0.29 eV (31%) too low and the 3 recombinations 0.28 eV (22%) too high. In rev-vdW-DF2, 29 differences between them of over 0.2 eV (0.87 on average) were 58% off, and 86% had the right sign. So rev-vdW-DF2 missed our pass mark (0.2 eV and 25%, with differences under 50% off and 85% right in sign). RPBE met it. Trends between faces are barely tested. No measured case had a halogen, a precursor or a large ligand, or was on Mo or a silicide.", "A random 162 steps were searched again on PET-MAD alone, about three times as hard and from another seed. In rev-vdW-DF2 its top was over 0.1 eV lower (about 14% of a typical barrier) in 24, and that much higher in 11. Only 10 of the lower ones were converged saddles that lead to the products, and those were at most 0.5 eV lower.", "As a test of the program alone, VASP made r²SCAN+rVV10 single points on the same structures for 1099 steps of smaller fragments without spin. Its barriers differed from our DFT code's by a mean 0.004 eV (0.6% of their mean size), and by at most 0.03."], "outcome": "The top is a saddle that was converged on DFT's forces, with a negative curvature along its mode. DFT relaxations from its two sides gave the structures before and after it. Those could stop at 0.05 eV/Å, so either may be a shelf and no true minimum.", "top_above_the_reactants_eV": {"rev-vdW-DF2": 0.26, "r²SCAN+rVV10": 0.25, "optB88-vdW": 0.32, "RPBE": 0.46, "range": "0.21 eV, 65% of their mean size (0.07 eV without RPBE)"}, "top_above_the_free_molecule_eV": {"rev-vdW-DF2": -2.91, "r²SCAN+rVV10": -3.37, "optB88-vdW": -2.77, "RPBE": -0.94, "range": "2.43 eV, 97% of their mean size (0.60 eV without RPBE)", "signs": "agree"}, "reaction_energy_eV": {"rev-vdW-DF2": -0.42, "r²SCAN+rVV10": -0.53, "optB88-vdW": -0.36, "RPBE": -0.21, "range": "0.32 eV, 84% of their mean size (0.17 eV without RPBE)", "signs": "agree"}, "rates": {"about": "By transition-state theory, at kT/h over the highest in free energy of the top and the two sides, with no tunnelling, diffusion or count of equivalent paths. Where two fragments meet, a constant is per site, and is to be multiplied by both coverages. The adsorbate's atoms vibrate harmonically on a rigid slab, with imaginary modes and those under 50 cm⁻¹ raised to that, which understates the entropy of what is loosely bound.", "°C": [200, 300, 400], "forward": {"rev-vdW-DF2_zero_point_change_to_the_top_eV": -0.14, "rev-vdW-DF2_prefactor_over_the_top_at_300_°C_per_s": "3.5e+12", "log10_rate_constant_per_s": {"rev-vdW-DF2": [11.3, 11.5, 11.7], "r²SCAN+rVV10": [11.3, 11.6, 11.8], "optB88-vdW": [10.6, 11.0, 11.3], "RPBE": [9.1, 9.7, 10.2], "range": [2.2, 1.9, 1.6], "range_without_RPBE": [0.7, 0.6, 0.5]}}, "backward": {"rev-vdW-DF2_zero_point_change_to_the_top_eV": -0.02, "rev-vdW-DF2_prefactor_over_the_top_at_300_°C_per_s": "7.5e+12", "log10_rate_constant_per_s": {"rev-vdW-DF2": [5.8, 7.1, 8.0], "r²SCAN+rVV10": [4.7, 6.2, 7.2], "optB88-vdW": [5.8, 7.1, 8.0], "RPBE": [5.9, 7.2, 8.0], "range": [1.2, 1.0, 0.8], "range_without_RPBE": [1.1, 0.9, 0.8]}}, "from_the_gas": {"about": "Of an ideal gas that is trapped at every collision, and then either leaves or takes this step, on 15 sites a nm².", "collisions_per_site_and_s_at_10_Pa": [7800.0, 7100.0, 6500.0], "log10_chance_per_collision": {"rev-vdW-DF2": [0.0, 0.0, 0.0], "r²SCAN+rVV10": [0.0, 0.0, 0.0], "optB88-vdW": [0.0, 0.0, 0.0], "RPBE": [0.0, 0.0, 0.0], "range": [0.0, 0.0, 0.0], "range_without_RPBE": [0.0, 0.0, 0.0]}}}, "in_rev-vdW-DF2": {"apart": {"cyclo[C(CH2CH3)CH2CH2CHCHCH]*": "C to 1 Ru (×4)", "cyclo[C(CH2CH3)CH2CHCHCHCH]*": "H to 1 Ru; C to 1 Ru (×5)", "H*": "H to 2 Ru"}, "along_the_path": {"before": {"eV_against_the_top_on_the_structures_mesh": -0.05, "parting_C15–H16_Å": 1.17, "bonded": "C to 1 Ru (×4)"}, "top": {"eV_against_the_top_on_the_structures_mesh": 0.0, "parting_C15–H16_Å": 1.44, "bonded": "C to 1 Ru (×5); H to 1 Ru"}, "after": {"eV_against_the_top_on_the_structures_mesh": -0.32, "parting_C15–H16_Å": 2.4, "bonded": "C to 1 Ru (×4); H to 2 Ru"}}, "at_the_top": {"bonds_to_the_slab_Å": {"C8–Ru(s)": [2.17], "C9–Ru(s)": [2.18], "C11–Ru(s)": [2.39], "C13–Ru(s)": [2.14], "C15–Ru(s)": [2.31], "H16–Ru(s)": [1.79]}, "own_bonds_Å": {"C1–C5": 1.52, "C5–C8": 1.52, "C8–C9": 1.44, "C9–C11": 1.45, "C11–C13": 1.42, "C13–C15": 1.46, "C8–C18": 1.52, "C15–C18": 1.52}, "bader_charge_e": -0.27, "bader_charges_e": {"C1": 0.02, "C5": 0.05, "C8": -0.1, "C9": -0.12, "C11": -0.09, "C13": -0.12, "C15": -0.07, "C18": 0.05}, "work_function_eV": {"clean": 4.87, "with_it": 4.13}, "d_band_centre_of_the_bonded_atoms_when_clean_eV": -1.32, "largest_move_of_a_slab_atom_Å": 0.13, "wavenumbers_cm-1": "626i 59 79 88 116 154 225 246 262 282 364 366 394 494 505 528 597 664 699 729 768 794 848 889 899 937 945 964 1028 1049 1065 1104 1114 1120 1174 1198 1241 1256 1289 1323 1355 1367 1386 1391 1405 1429 1430 1438 1499 2601 2848 2870 2904 2912 2984 3012 3019 3033 3057 3070", "structure_Å": "C1 0.00 0.00 2.49; H2 0.01 -1.05 2.83; H3 -0.42 0.01 1.47; H4 -0.68 0.56 3.15; C5 1.40 0.59 2.52; H6 2.12 -0.11 1.99; H7 1.78 0.59 3.56; C8 1.56 1.99 1.95; C9 2.88 2.55 1.92; H10 3.74 1.92 2.18; C11 3.09 3.99 1.93; H12 4.12 4.35 2.06; C13 2.02 4.90 2.11; H14 2.20 5.91 2.50; C15 0.68 4.39 1.86; H16 0.27 4.43 0.48; H17 -0.13 5.08 2.14; C18 0.39 2.94 2.21; H19 0.15 2.91 3.29; H20 -0.51 2.60 1.68; Ru(s) 2.25 2.04 -0.11; Ru(s) 1.96 4.77 -0.02"}}, "notes": ["No barrier was sought between the gas and its adsorbed state."], "run_times": ["a search for a fragment's poses with the learned potential PET-MAD (100 atoms): 831 s on 16 vCPUs (AMD EPYC).", "a search for a step's saddles with the learned potential PET-MAD (100 atoms): 1,232 s on 16 vCPUs (AMD EPYC).", "rev-vdW-DF2 search for a saddle and its ends in our DFT code, with the learned potential PET-MAD choosing the steps, 2 runs (100 atoms): 1,363 to 3,139 s each on 16 vCPUs (Intel Xeon).", "rev-vdW-DF2 relaxation of a slab in our DFT code (80 atoms): 45 s on 16 vCPUs (AMD EPYC).", "rev-vdW-DF2 single point on a slab in our DFT code, with a search for lower electronic states, 3 runs (80 to 100 atoms): 31 to 592 s each on 16 vCPUs (AMD EPYC).", "r²SCAN+rVV10 single point on a slab in our DFT code, with a search for lower electronic states, 2 runs (80 to 100 atoms): 170 to 963 s each on 16 vCPUs (AMD EPYC, Intel Xeon).", "optB88-vdW single point on a slab in our DFT code, with a search for lower electronic states, 2 runs (80 to 100 atoms): 45 to 180 s each on 16 vCPUs (AMD EPYC).", "RPBE single point on a slab in our DFT code, with a search for lower electronic states, 2 runs (80 to 100 atoms): 39 to 55 s each on 16 vCPUs (AMD EPYC).", "searches for saddles and their ends with a learned potential, and not DFT (100 atoms): 25 s on one shared H100.", "rev-vdW-DF2 force constants of an adsorbate by finite differences in our DFT code, 4 runs (100 atoms): 648 to 2,461 s each on 16 vCPUs (AMD EPYC, Intel Xeon)."]}